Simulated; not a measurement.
{"formula": "Cu2O3", "space_group": "Fdd2", "property": "infrared spectrum", "method": {"name": "r²SCAN, from the harmonic vibrations at Γ and the Born charges", "program": "dft", "known_error": "In our tests of r²SCAN on 200 measured infrared and Raman lines of 41 crystals, half of the frequencies were within 1.6% and nine in ten within 7%, soft ones worst, but no intensity was compared with a measurement."}, "notes": ["By symmetry, the optical modes are 7A2, seen in Raman spectra alone; and 6A1 + 7B1 + 7B2, seen in both Raman and infrared spectra.", "Only a few kinds of bond are examined in naming a mode's motion, so it may also stretch others.", "The lines are at their harmonic, transverse frequencies. Stability away from Γ wasn't calculated. Intensities are areas, averaged over directions and for a mole of the formula as it's written. A relative one has the largest as 100, and is null where symmetry forbids the line. Brackets give the direction of the field that is absorbed. Only the main shares of the kinetic energy are given."], "caution": "The crystal's structure or ground state is in some doubt; see the notes after the results.", "structure": {"cell": {"a": 9.577, "b": 11.875, "c": 3.446}, "sites": [["Cu", "16b", 0.1165, 0.2031, 0], ["O", "8a", 0, 0, 0.0763], ["O", "16b", 0.018, 0.3318, 0.1223]], "relaxed_in": "r²SCAN", "starting_structure": "a calculated one from the Alexandria database"}, "values": {"infrared_active_lines": 20, "strongest_line_cm-1": 623, "its_intensity_km_per_mol": 423, "total_intensity_km_per_mol": 1142, "highest_polar_longitudinal_frequency_cm-1": 657, "lines": [{"frequency_cm-1": 155, "symmetry": "B2 (∥ b)", "relative_intensity": 0, "raman_active": true, "kinetic_energy": "Cu 93%"}, {"frequency_cm-1": 156, "symmetry": "A2", "relative_intensity": null, "raman_active": true, "kinetic_energy": "Cu 92%"}, {"frequency_cm-1": 183, "symmetry": "B1 (∥ a)", "relative_intensity": 0, "raman_active": true, "kinetic_energy": "Cu 94%"}, {"frequency_cm-1": 209, "symmetry": "B2 (∥ b)", "relative_intensity": 2, "raman_active": true, "kinetic_energy": "Cu 69%, O 31%"}, {"frequency_cm-1": 218, "symmetry": "A1 (∥ c)", "relative_intensity": 1, "raman_active": true, "kinetic_energy": "Cu 92%"}, {"frequency_cm-1": 231, "symmetry": "B1 (∥ a)", "relative_intensity": 2, "raman_active": true, "kinetic_energy": "O 71%, Cu 29%"}, {"frequency_cm-1": 273, "symmetry": "A1 (∥ c)", "relative_intensity": 2, "raman_active": true, "kinetic_energy": "Cu 85%, O 15%"}, {"frequency_cm-1": 283, "symmetry": "A2", "relative_intensity": null, "raman_active": true, "kinetic_energy": "Cu 55%, O 45%"}, {"frequency_cm-1": 307, "symmetry": "B2 (∥ b)", "relative_intensity": 10, "raman_active": true, "kinetic_energy": "O 80%, Cu 20%"}, {"frequency_cm-1": 308, "symmetry": "A2", "relative_intensity": null, "raman_active": true, "kinetic_energy": "Cu 65%, O 35%"}, {"frequency_cm-1": 347, "symmetry": "B1 (∥ a)", "relative_intensity": 2, "raman_active": true, "kinetic_energy": "O 60%, Cu 40%"}, {"frequency_cm-1": 368, "symmetry": "A2", "relative_intensity": null, "raman_active": true, "kinetic_energy": "O 56%, Cu 44%"}, {"frequency_cm-1": 393, "symmetry": "A1 (∥ c)", "relative_intensity": 1, "raman_active": true, "kinetic_energy": "O 91%"}, {"frequency_cm-1": 420, "symmetry": "B1 (∥ a)", "relative_intensity": 1, "raman_active": true, "kinetic_energy": "O 75%, Cu 25%"}, {"frequency_cm-1": 426, "symmetry": "B2 (∥ b)", "relative_intensity": 0, "raman_active": true, "kinetic_energy": "O 99%"}, {"frequency_cm-1": 511, "symmetry": "A1 (∥ c)", "relative_intensity": 1, "raman_active": true, "kinetic_energy": "O 99%", "motion": "stretches Cu–O"}, {"frequency_cm-1": 545, "symmetry": "B1 (∥ a)", "relative_intensity": 13, "raman_active": true, "kinetic_energy": "O 98%", "motion": "stretches Cu–O"}, {"frequency_cm-1": 578, "symmetry": "A2", "relative_intensity": null, "raman_active": true, "kinetic_energy": "O 75%, Cu 25%", "motion": "stretches Cu–O"}, {"frequency_cm-1": 583, "symmetry": "B2 (∥ b)", "relative_intensity": 3, "raman_active": true, "kinetic_energy": "O 91%", "motion": "stretches Cu–O"}, {"frequency_cm-1": 588, "symmetry": "A1 (∥ c)", "relative_intensity": 37, "raman_active": true, "kinetic_energy": "O 72%, Cu 28%", "motion": "stretches Cu–O"}, {"frequency_cm-1": 599, "symmetry": "A2", "relative_intensity": null, "raman_active": true, "kinetic_energy": "O 90%", "motion": "stretches Cu–O"}, {"frequency_cm-1": 607, "symmetry": "B1 (∥ a)", "relative_intensity": 21, "raman_active": true, "kinetic_energy": "O 88%", "motion": "stretches Cu–O"}, {"frequency_cm-1": 615, "symmetry": "A2", "relative_intensity": null, "raman_active": true, "kinetic_energy": "O 92%", "motion": "stretches Cu–O"}, {"frequency_cm-1": 623, "symmetry": "B2 (∥ b)", "relative_intensity": 100, "raman_active": true, "kinetic_energy": "O 79%, Cu 21%", "motion": "stretches Cu–O"}, {"frequency_cm-1": 634, "symmetry": "B2 (∥ b)", "relative_intensity": 5, "raman_active": true, "kinetic_energy": "O 86%", "motion": "stretches Cu–O"}, {"frequency_cm-1": 639, "symmetry": "A1 (∥ c)", "relative_intensity": 9, "raman_active": true, "kinetic_energy": "O 87%", "motion": "stretches Cu–O"}, {"frequency_cm-1": 644, "symmetry": "B1 (∥ a)", "relative_intensity": 60, "raman_active": true, "kinetic_energy": "O 76%, Cu 24%", "motion": "stretches Cu–O"}]}, "ground_state": {"method": "r²SCAN", "program": "dft", "energy_above_hull_meV_per_atom": 73, "magnetic_order": "none"}, "notes_on_the_results": {"notes": ["The Born charges, as means over directions and each element's atoms, are 1.66 for Cu and −1.11 for O. A line's dipole needn't follow from the mean Born charges, since their principal values run from 0.81 to 2.58 for Cu and from −1.68 to −0.34 for O.", "The remaining notes are on the crystal's structure and ground state.", "In r²SCAN, a gap as narrow as this crystal's is often half the real one, or less."]}, "run_times": {"this_property": ["r²SCAN DFPT Γ-point phonons, permittivity and Born charges with their ground state (10 atoms, 384 k-points, further k-points of its own for the field's response): 94 s on 16 vCPUs (Intel Xeon)."]}}